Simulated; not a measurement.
{"formula": "Na6CoF8", "space_group": "Fm-3m", "property": "magnetic ground state among collinear orders", "method": {"name": "r²SCAN+U (U = 2.3 eV on Co)", "program": "dft", "known_error": "On oxides and halides with a U in our tests, it told rightly whether a magnet has a net moment or is an antiferromagnet in 158 of 184, missed measured ordered moments by 0.3 μB on average, and gave an order to 10 of 11 that really have none. Its competing phases and elements may have used any of our builds. Put on one zero, their energies agreed within 0.13 meV per atom in nine of ten, but about one magnetic run in fifty ended in another state."}, "notes": ["The moments are spins alone, and a site's is that within a sphere whose radius is about 0.4 of its atom's shortest bond.", "A label such as F2 counts that element's sites, in the structure's order.", "In our tests on five chlorides and bromides, the gap in r²SCAN with a U was up to 1.5 eV too narrow. We have tested no fluoride, whose gap may be several eV too narrow."], "caution": "Some of these results are doubtful; see the notes after them.", "structure": {"cell": {"a": 9.17}, "sites": [["Na", "24d", 0, 0.25, 0.25], ["Co", "4a", 0, 0, 0], ["F", "8c", 0.25, 0.25, 0.25], ["F", "24e", 0.2232, 0, 0]], "relaxed_in": "r²SCAN+U (U = 2.3 eV on Co)", "starting_structure": "a calculated one, made by putting other elements into a structure from the Materials Project or the Crystallography Open Database and relaxing it with the learned potential PET-OMat"}, "values": {"magnetic_order": "ferromagnetic", "kind_of_order_is_decided_in_this_method": false, "net_moment_μB_per_formula_unit": 3.0, "magnetisation_T": 0.18, "site_moments_μB": {"Co": 2.64, "F2": 0.03}, "list_of_orders": [{"order": "spins opposed in half of the Co–Co pairs at 6.48 Å", "energy_meV_per_magnetic_atom": -0.1}, {"order": "spins opposed in 2/3 of the Co–Co pairs at 6.48 Å", "energy_meV_per_magnetic_atom": -0.1}, {"order": "parallel spins", "energy_meV_per_magnetic_atom": 0}, {"order": "no moments", "energy_meV_per_magnetic_atom": 2764}]}, "ground_state": {"method": "r²SCAN+U", "program": "dft", "energy_above_hull_meV_per_atom": 5}, "notes_on_the_results": {"notes": ["By their coarse meshes of k-points, the list's energies can be several meV off.", "The lowest orders that were compared lie within 1 meV per magnetic atom of each other, so in this method the crystal would order only below about 10 K, if at all, unless other pairs of spins couple more strongly.", "The magnetic order is undecided, since the lowest states are too close to rank with confidence. One of them has opposed spins and no net moment, and the values are for another.", "No state is clearly lower than this one, of those found from four collinear starts. The list's distances and energies, per Co, are from rougher runs with fewer k-points, on the structure relaxed from parallel spins. With the full k-points, and relaxed only where that promised a gain, the best other state lies 0.1 meV per Co lower. That is so slight that parallel spins are shown by convention. In the list, the state at +2764 is a metal.", "The electrons with a U may settle in several states, and this is the lowest that a search found in this cell. The orbitals with a U have less symmetry than the starting structure, and the atoms were free to follow. A run that starts from free atoms' orbitals, with high parallel spins, ends instead in a metal. That lies 85 meV per atom above the lowest state that a search of the orbitals finds, with both on a starting guess that a learned potential had relaxed and DFT hadn't."]}}